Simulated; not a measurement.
{"formula": "Rb2CaMgBr6", "space_group": "Fm-3m", "property": "orbital make-up of the electronic states", "method": {"name": "r²SCAN+rVV10, with Löwdin's projections of the states", "program": "our DFT code", "known_error": "In our tests on 61 crystals, our DFT code and VASP agreed within 0.05 eV on a centre and 1 point on a share nine times in ten, but another choice of orbitals often changes a share by 10 to 60% of itself, and typically moves a centre by 0.1 eV, or by 0.3 for an early metal's d and 0.7 for a metal's p."}, "notes": ["Our DFT code projects the states on free atoms' orbitals, made orthogonal by Löwdin's method, and our own script averages over energy, so counts and shares are approximate.", "A shell's centre is the mean energy of the middle 80% of its filled states, over all its element's atoms, and its marks are the means around their 10% and 90% points. Its count includes its share of the bonds, so a formally empty shell has one too.", "Energies are from the valence-band top, and states are counted down to −17 eV. A shell may have gaps between its marks, so its centre is a mean and needn't be a level. Weight in a distant band can pull a mark far out, and the centre too.", "The shares of the highest filled and the lowest empty state are means over any states that are degenerate with them. Those within 0.3 eV can differ, since a flatter band nearby can outweigh that state.", "The empty d shell of Ca is projected on for the shares, and not for the counts.", "The d shell of Ca is wide enough to take in part of the neighbours' states, so its weight in the filled states can be too high.", "These states are calculated without spin–orbit coupling, which would split Br 4p and Rb 4p.", "The remaining notes are on the crystal's structure and ground state.", "The gap of a halide in r²SCAN+rVV10 is typically 25 to 35% too narrow, by our tests."], "caution": "Some of these results are doubtful; see the notes after them.", "structure": {"cell": {"a": 10.905}, "sites": [["Rb", "8c", 0.25, 0.25, 0.25], ["Ca", "4a", 0, 0, 0], ["Mg", "4b", 0.5, 0.5, 0.5], ["Br", "24e", 0.2582, 0, 0]], "relaxed_in": "r²SCAN+rVV10", "starting_structure": "a calculated one from the Alexandria database"}, "values": {"filled_shells": {"Rb 4p": {"electrons_per_atom": 6.0, "centre_eV": -9.45, "lower_mark_eV": -9.5, "upper_mark_eV": -9.4}, "Br 4p": {"electrons_per_atom": 5.8, "centre_eV": -1.33, "lower_mark_eV": -2.7, "upper_mark_eV": -0.4}}, "shares_within_0.3_eV_of_the_valence_band_top_percent": {"Br 4p": 99}, "shares_within_0.3_eV_of_the_conduction_band_bottom_percent": {"Br 4p": 2, "the rest": 97}, "shares_of_the_highest_filled_state_percent": {"Br 4p": 100}, "shares_of_the_lowest_empty_state_percent": {"the rest": 100}}, "ground_state": {"method": "r²SCAN+rVV10", "program": "our DFT code", "energy_above_hull_meV_per_atom": 25, "magnetic_order": "none"}, "notes_on_the_results": {"notes": ["The highest energy at which Rb 4p holds most of the states is −9.42 eV, and the next band begins 5.45 eV above that.", "The rest of the states lies in shells that aren't named, such as most elements' outer s, or in no orbital, as between the atoms. At the conduction-band bottom it is so large that the named shells are a poor description. Most metals' empty p shells aren't projected on, so their neighbours' counts and shares take in part of that weight."]}, "run_times": {"this_property": ["Our DFT code, r²SCAN+rVV10 single point with density of states, 2 runs (10 atoms, 4×4×4 k-mesh, 9×9×9 k-mesh for the density of states): 8 to 11 s each on 16 vCPUs (Intel Xeon).", "Of these, the runs added for the analysis of the shells (methods run: r²SCAN+rVV10) used 2.9 vCPU-minutes.", "Of these, the runs added for the analysis of the band edges (methods run: r²SCAN+rVV10) used 2.1 vCPU-minutes.", "A calculation may also rest on runs that weren't added for it."]}}